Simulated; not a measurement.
{"formula": "Yb2S3", "space_group": "R-3c", "property": "a calculation that gave no result", "of": {"calculation": "the analysis of the Fermi level"}, "method": {"name": "the analysis of the Fermi level, for the crystal as relaxed in r²SCAN", "program": "dft"}, "notes": ["The remaining notes are on the crystal's structure and ground state.", "A real form can lie above another if it is made at high pressure or temperature. DFT can also misrank two forms, as r²SCAN puts rutile above anatase, and hcp Co above bcc.", "r²SCAN binds trivalent Yb too weakly, by about 0.6 eV for each Yb atom beyond its usual error, and divalent YbCl₂ by 0.4, in our tests against measurement. It also puts Yb's filled 4f levels too high, which narrows the gap of a compound of divalent Yb or closes it.", "r²SCAN can give a metal moments that are too large, or that the real one lacks, and can choose the wrong order."], "caution": "The crystal's structure or ground state is in some doubt; see the notes after the results.", "structure": {"cell": {"a": 6.807, "c": 18.219}, "sites": [["Yb", "12c", 0, 0, 0.151], ["S", "18e", 0.3028, 0, 0.25]], "relaxed_in": "r²SCAN", "starting_structure": "a measured one from the Crystallography Open Database"}, "ground_state": {"method": "r²SCAN", "program": "dft", "energy_above_hull_meV_per_atom": 96, "magnetic_order": "antiferromagnetic"}, "notes_on_the_results": {"notes": ["The DFT code has no result, since this run didn't finish.", "The remaining notes are on the crystal's structure and ground state.", "Another structure of this formula, one from the Materials Project in space group Pnma, lies 18 meV per atom below the crystal.", "A distortion to a lower symmetry strains the crystal by up to 1.1% and shifts atoms by up to 0.05 Å, which is averaged out in the structure that is given.", "With an open 4f shell on Yb, the crystal may really have a gap: in our tests r²SCAN left none in NaYbS₂, to which HSE06 gave 2.2 eV.", "Spin–orbit coupling takes the ground state's density of states at the Fermi level from 0.38 to 0.47 per eV per atom."]}, "run_times": {"this_calculation": ["r²SCAN single point with density of states, with its SCF unconverged, 3 runs (20 atoms, 726-point k-mesh for the density of states, spin-polarised): from 15 min (144 k-points) to 2.1 h (405 k-points) on 16 vCPUs, summing to 3.2 h.", "r²SCAN single point with density of states (20 atoms, 144 k-points, 726-point k-mesh for the density of states, spin-polarised): 50 min on 32 vCPUs (Intel Xeon).", "r²SCAN single point with density of states, out of memory (20 atoms, 405 k-points, 726-point k-mesh for the density of states, spin-polarised): 6 s on 32 vCPUs (AMD EPYC).", "Together these used 78 vCPU-hours."]}}